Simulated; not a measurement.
{"formula": "LaMnAgGe2", "space_group": "I-4m2", "property": "plasma frequency and Fermi velocity", "method": {"name": "r²SCAN", "program": "The DFT code and BoltzTraP2 26.3.1", "known_error": "In our tests on 28 metals, its plasma frequencies missed the measured ones by 13% in the median and were mostly too high, most of all in the magnets Fe and FeSn, at 1.7 and 2.6 times the measured."}, "notes": ["BoltzTraP2 interpolated the bands from 180 irreducible k-points. The sums over the Fermi surface are at 300 K, without spin–orbit coupling. The plasma frequency is Drude's, unscreened. All electrons are taken to have one mean free path λ, which isn't calculated. Correlations that make electrons heavier are left out.", "These are the figures of the magnetic order that is given, and can change much with that order.", "The remaining notes are on the crystal's structure and ground state.", "r²SCAN can give a metal moments that are too large, or that the real one lacks, and can choose the wrong order."], "values": {"plasma_frequency_eV": 3.43, "rms_fermi_velocity_1e5_m_per_s": 4.94, "resistivity_times_mean_free_path_1e-16_ohm_m2": 23.6, "lowest_plasma_frequency_eV": 3.37, "highest_plasma_frequency_eV": 3.55, "resistivity_times_mean_free_path_along_best_axis_1e-16_ohm_m2": 18.8, "resistivity_times_mean_free_path_along_worst_axis_1e-16_ohm_m2": 27.1, "spin_polarisation_of_current_percent": 42}, "structure": {"cell": {"a": 4.322, "c": 10.936}, "sites": [["La", "2a", 0, 0, 0], ["Mn", "2c", 0, 0.5, 0.25], ["Ag", "2d", 0, 0.5, 0.75], ["Ge", "4e", 0, 0, 0.3847]], "relaxed_in": "r²SCAN", "starting_structure": "a calculated one from the Open Quantum Materials Database"}, "ground_state": {"method": "r²SCAN", "program": "dft", "energy_above_hull_meV_per_atom": 26, "magnetic_order": "ferromagnetic"}, "notes_on_the_results": {"notes": ["The plasma frequency is 3.37 eV in the ab plane and 3.55 along c, with a root mean square of 3.43.", "The resistivity times λ is 27.1 × 10⁻¹⁶ Ω m² in the ab plane and 18.8 along c, with a harmonic mean of 23.6.", "The mean plasma frequency is 2.89 eV for the majority spin and 1.85 eV for the minority spin, which add in squares. In these sums the two spins have 0.11 and 0.27 states per eV and atom, with root-mean-square velocities of 7.70 and 3.17 × 10⁵ m/s. With one relaxation time, the current's spin polarisation is 42%, in favour of the majority spin."]}, "run_times": {"this_property": ["r²SCAN single point with band energies (5 atoms, 864 k-points, bands at 89 k-points, spin-polarised): 23 s on 4 vCPUs (AMD EPYC).", "r²SCAN single point with band energies, 2 runs (5 atoms, 864 k-points, spin-polarised): 13 s (bands at 180 k-points) and 18 s (bands at 320 k-points) on 16 vCPUs (AMD EPYC).", "BoltzTraP2, band interpolation and Boltzmann transport, 2 runs (5 atoms, 6 bands): 9 s (89 irreducible k-points) and 9 s (180 irreducible k-points) on 4 vCPUs (AMD EPYC).", "Together these used 11 vCPU-minutes."]}}